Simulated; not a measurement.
{"formula": "Cu8Al", "space_group": "I4/mmm", "property": "orbital make-up of the electronic states", "method": {"name": "r²SCAN, with Löwdin's projections of the states", "program": "our DFT code", "known_error": "In our tests on 61 crystals, our DFT code and VASP agreed within 0.05 eV on a centre and 1 point on a share nine times in ten, but another choice of orbitals often changes a share by 10 to 60% of itself, and typically moves a centre by 0.1 eV, or by 0.3 for an early metal's d and 0.7 for a metal's p."}, "notes": ["Our DFT code projects the states on free atoms' orbitals, made orthogonal by Löwdin's method, and our own script averages over energy, so counts and shares are approximate.", "A shell's centre is the mean energy of the middle 80% of its filled states, over all its element's atoms, and its marks are the means around their 10% and 90% points. Its count includes its share of the bonds, so a formally empty shell has one too.", "Energies are from the Fermi level, and states are counted down to −12 eV, or −17 for Al 3p. A shell may have gaps between its marks, so its centre is a mean and needn't be a level. Weight in a distant band can pull a mark far out, and the centre too.", "Densities of states are of both spins, and are converged to about 5%, except beside narrow peaks and in dips. Those at the Fermi level are averaged over about 0.1 eV, so beside a steep edge they take in its tail."], "caution": "Some of these results are doubtful; see the notes after them.", "values": {"filled_shells": {"Cu 3d": {"electrons_per_atom": 9.8, "centre_eV": -3.24, "lower_mark_eV": -4.8, "upper_mark_eV": -2.0}, "Al 3p": {"electrons_per_atom": 2.8, "centre_eV": -4.24, "lower_mark_eV": -7.5, "upper_mark_eV": -0.6}}, "states_at_the_fermi_level_per_eV_per_atom": 0.3, "mean_states_per_eV_per_atom_in_ranges_from_the_fermi_level": {"−1.5 to 0 eV": 0.34, "−0.3 to 0 eV": 0.3, "0 to 0.3 eV": 0.28, "0 to 1.5 eV": 0.26}, "shares_at_the_fermi_level_percent": {"Cu 3d": 31, "Al 3p": 18, "the rest": 51}, "states_at_the_fermi_level_per_eV_per_atom_of_its_element": {"Cu 3d": 0.11, "Al 3p": 0.51}}, "structure": {"cell": {"a": 7.646, "c": 3.609}, "sites": [["Cu", "8h", 0.3323, 0.3323, 0], ["Cu", "8i", 0.3346, 0, 0], ["Al", "2a", 0, 0, 0]], "relaxed_in": "r²SCAN", "starting_structure": "a calculated one from the Alexandria database"}, "ground_state": {"method": "r²SCAN", "program": "our DFT code", "energy_above_hull_meV_per_atom": 6, "magnetic_order": "none"}, "notes_on_the_results": {"notes": ["Within 1.5 eV of the Fermi level the density of states, per eV and atom and averaged over about 0.1 eV, is highest (0.46) at the lower end of that range. Within 1.5 eV of the Fermi level it is lowest (0.23) at the upper end of that range.", "The rest of the states lies in shells that aren't named, such as most elements' outer s, or in no orbital, as between the atoms. At the Fermi level it is so large that the named shells are a poor description. Most metals' empty p shells aren't projected on, so their neighbours' counts and shares take in part of that weight."]}, "run_times": {"this_property": ["Our DFT code, r²SCAN single point with density of states (9 atoms, 11×11×11 k-mesh, 20×20×20 k-mesh for the density of states): 42 s on 16 vCPUs (AMD EPYC)."]}}